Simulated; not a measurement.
{"material": "amorphous Hf₀.₈Ba₀.₂O₁.₈ on GaN", "family": "amorphous insulators on GaN and silicon carbide", "design": {"channel": "GaN", "host": "Hf", "guest": "Ba", "share": 0.2, "nitrogen": 0}, "what": "one periodic stack of amorphous Hf₀.₈Ba₀.₂O₁.₈ and GaN(0001), with two interfaces", "formula": "Ba7Ga120Hf28H18N120O72", "method": "Quenched from the melt with the learned potential PET-MAD, and partly relaxed in r²SCAN with the channel's inner planes held. The barriers use this stack's line-up, HSE06 edges for the channel, and dielectric-dependent PBE0 edges for the vibrating glass. The channel is two mirrored halves, whose backs are capped with hydrogen and face each other across a gap.", "check_against_measurements": {"summary": "Barriers for holes were compared with 18 photoemission values from three groups, mostly of simple oxides on GaN. A change of insulator within one group's values was 0.63 eV off, against 1.03 eV for predicting no change, but among the metal oxides alone it was hardly better than predicting no change. Barriers for electrons failed the same check (1.6 eV off, no better than no change), and oxynitrides, the interface's own dipole and the other properties are unchecked.", "properties": {"barrier for holes": {"bar": "missed, with an error in a change of 0.63 eV, where 0.5 was allowed and predicting no change gives 1.03", "least_change_taken_as_resolved": "0.65 eV"}}, "failed": {"barrier for electrons": "an error in a change of 1.63 eV, against a bar of 0.50 and 1.60 for predicting no change"}}, "known_limit": "Against 12 measured cases on GaN and SiC, ten of this method's conduction edges were within about 0.8 eV, as often high as low. MgO's was about 3 eV too low, and that of an oxide of Al and Ti 1.5 eV too high. So a change in the barrier for electrons between insulators was no better than predicting none.", "caveats": ["By our own rule, a cell is partly crystallised if its cations' strongest Bragg peak is over half a perfect crystal's. Glassy ones have 0.15 to 0.4 of it, and some lie between.", "The hybrid's gaps of these glasses can miss those of real films by about 2 eV either way. Silica's is 9.9 eV against a measured 8.9 (Afanas'ev and Stesmans, 2000), and MgO's barriers on GaN are 2.3 eV for holes and 0.1 for electrons, against a measured 1.2 and 2.8 (Supardan and colleagues, 2019)."], "against_photoemission": "This very pair wasn't compared. In the check's HfO₂ on GaN, the barrier for holes is 0.31 eV above the median of 2 series of measurements (whose values span 1.3 eV). This design may miss by another amount.", "quench_ps": 13.8, "partly_crystallised": false, "strongest_bragg_peak_of_the_cations": 0.264, "barriers_ev": {"electrons": 1.668, "holes": 1.335}, "r2scan_gap_at_one_k_point_ev": 2.39, "largest_force_left_ev_angstrom": 0.069, "structure_from_learned_potential": {"lattice_angstrom": [[9.567, 5.524, 0.0], [-9.567, 5.524, 0.0], [0.0, 0.0, 46.35]], "sites_fractional": [["Ga", 0.9974, 0.4957, 0.6067], ["Ga", 0.1673, 0.8331, 0.6017], ["Ga", 0.0017, 0.9973, 0.6057], ["Ga", 0.1669, 0.3295, 0.6105], ["Ga", 0.3381, 0.6751, 0.6083], ["Ga", 0.3221, 0.1584, 0.6022], ["Ga", 0.5018, 0.492, 0.6081], ["Ga", 0.6643, 0.8256, 0.6049], ["Ga", 0.502, 0.0089, 0.6045], ["Ga", 0.6727, 0.3355, 0.5993], ["Ga", 0.835, 0.6631, 0.6068], ["Ga", 0.8332, 0.1617, 0.6041], ["N", 0.1665, 0.6622, 0.5926], ["N", 0.3337, 0.999, 0.5891], ["N", 0.1604, 0.1668, 0.591], ["N", 0.3352, 0.5018, 0.5958], ["N", 0.5018, 0.8378, 0.5924], ["N", 0.4962, 0.326, 0.5907], ["N", 0.6655, 0.6583, 0.5922], ["N", 0.8334, 0.9951, 0.5919], ["N", 0.6706, 0.1648, 0.5897], ["N", 0.84, 0.5039, 0.5899], ["N", 0.9984, 0.8318, 0.5909], ["N", 0.0025, 0.3304, 0.5929], ["Ga", 0.1668, 0.665, 0.5498], ["Ga", 0.3339, 0.0003, 0.548], ["Ga", 0.1648, 0.1672, 0.5492], ["Ga", 0.3333, 0.4999, 0.5514], ["Ga", 0.4998, 0.8335, 0.5498], ["Ga", 0.4988, 0.3331, 0.5488], ["Ga", 0.6665, 0.6647, 0.55], ["Ga", 0.8336, 0.9992, 0.5495], ["Ga", 0.6671, 0.1653, 0.5481], ["Ga", 0.836, 0.5023, 0.5485], ["Ga", 0.9989, 0.8332, 0.5491], ["Ga", 0.0013, 0.3332, 0.5503], ["N", 0.0, 0.5, 0.5355], ["N", 0.1667, 0.8333, 0.5355], ["N", 0.0, 0.0, 0.5355], ["N", 0.1667, 0.3333, 0.5355], ["N", 0.3333, 0.6667, 0.5355], ["N", 0.3333, 0.1667, 0.5355], ["N", 0.5, 0.5, 0.5355], ["N", 0.6667, 0.8333, 0.5355], ["N", 0.5, 0.0, 0.5355], ["N", 0.6667, 0.3333, 0.5355], ["N", 0.8333, 0.6667, 0.5355], ["N", 0.8333, 0.1667, 0.5355], ["Ga", 0.0, 0.5, 0.4933], ["Ga", 0.1667, 0.8333, 0.4933], ["Ga", 0.0, 0.0, 0.4933], ["Ga", 0.1667, 0.3333, 0.4933], ["Ga", 0.3333, 0.6667, 0.4933], ["Ga", 0.3333, 0.1667, 0.4933], ["Ga", 0.5, 0.5, 0.4933], ["Ga", 0.6667, 0.8333, 0.4933], ["Ga", 0.5, 0.0, 0.4933], ["Ga", 0.6667, 0.3333, 0.4933], ["Ga", 0.8333, 0.6667, 0.4933], ["Ga", 0.8333, 0.1667, 0.4933], ["N", 0.1667, 0.6667, 0.4795], ["N", 0.3333, 1.0, 0.4795], ["N", 0.1667, 0.1667, 0.4795], ["N", 0.3333, 0.5, 0.4795], ["N", 0.5, 0.8333, 0.4795], ["N", 0.5, 0.3333, 0.4795], ["N", 0.6667, 0.6667, 0.4795], ["N", 0.8333, 1.0, 0.4795], ["N", 0.6667, 0.1667, 0.4795], ["N", 0.8333, 0.5, 0.4795], ["N", 0.0, 0.8333, 0.4795], ["N", 1.0, 0.3333, 0.4795], ["Ga", 0.1667, 0.6667, 0.4372], ["Ga", 0.3333, 1.0, 0.4372], ["Ga", 0.1667, 0.1667, 0.4372], ["Ga", 0.3333, 0.5, 0.4372], ["Ga", 0.5, 0.8333, 0.4372], ["Ga", 0.5, 0.3333, 0.4372], ["Ga", 0.6667, 0.6667, 0.4372], ["Ga", 0.8333, 1.0, 0.4372], ["Ga", 0.6667, 0.1667, 0.4372], ["Ga", 0.8333, 0.5, 0.4372], ["Ga", 0.0, 0.8333, 0.4372], ["Ga", 1.0, 0.3333, 0.4372], ["N", 0.0, 0.5, 0.4234], ["N", 0.1667, 0.8333, 0.4234], ["N", 0.0, 0.0, 0.4234], ["N", 0.1667, 0.3333, 0.4234], ["N", 0.3333, 0.6667, 0.4234], ["N", 0.3333, 0.1667, 0.4234], ["N", 0.5, 0.5, 0.4234], ["N", 0.6667, 0.8333, 0.4234], ["N", 0.5, 0.0, 0.4234], ["N", 0.6667, 0.3333, 0.4234], ["N", 0.8333, 0.6667, 0.4234], ["N", 0.8333, 0.1667, 0.4234], ["Ga", 0.0, 0.5, 0.3812], ["Ga", 0.1667, 0.8333, 0.3812], ["Ga", 0.0, 0.0, 0.3812], ["Ga", 0.1667, 0.3333, 0.3812], ["Ga", 0.3333, 0.6667, 0.3812], ["Ga", 0.3333, 0.1667, 0.3812], ["Ga", 0.5, 0.5, 0.3812], ["Ga", 0.6667, 0.8333, 0.3812], ["Ga", 0.5, 0.0, 0.3812], ["Ga", 0.6667, 0.3333, 0.3812], ["Ga", 0.8333, 0.6667, 0.3812], ["Ga", 0.8333, 0.1667, 0.3812], ["N", 0.1667, 0.6667, 0.3674], ["N", 0.3333, 1.0, 0.3674], ["N", 0.1667, 0.1667, 0.3674], ["N", 0.3333, 0.5, 0.3674], ["N", 0.5, 0.8333, 0.3674], ["N", 0.5, 0.3333, 0.3674], ["N", 0.6667, 0.6667, 0.3674], ["N", 0.8333, 1.0, 0.3674], ["N", 0.6667, 0.1667, 0.3674], ["N", 0.8333, 0.5, 0.3674], ["N", 0.0, 0.8333, 0.3674], ["N", 1.0, 0.3333, 0.3674], ["H", 0.3333, 1.0, 0.3454], ["H", 0.1667, 0.1667, 0.3454], ["H", 0.3333, 0.5, 0.3454], ["H", 0.5, 0.8333, 0.3454], ["H", 0.6667, 0.6667, 0.3454], ["H", 0.6667, 0.1667, 0.3454], ["H", 0.8333, 0.5, 0.3454], ["H", 0.0, 0.8333, 0.3454], ["H", 1.0, 0.3333, 0.3454], ["Ga", 0.0035, 0.5074, 0.9989], ["Ga", 0.1701, 0.8387, 0.9999], ["Ga", 0.0026, 0.0043, 0.0], ["Ga", 0.1676, 0.3373, 0.9984], ["Ga", 0.3337, 0.6712, 0.0014], ["Ga", 0.3345, 0.1711, 0.0], ["Ga", 0.5017, 0.5049, 0.9995], ["Ga", 0.6688, 0.8364, 0.001], ["Ga", 0.5027, 0.0081, 0.0023], ["Ga", 0.669, 0.3378, 0.9999], ["Ga", 0.8347, 0.6697, 0.9996], ["Ga", 0.8339, 0.1707, 0.9997], ["N", 0.1686, 0.6709, 0.0145], ["N", 0.3344, 0.0065, 0.0144], ["N", 0.1677, 0.1714, 0.0135], ["N", 0.334, 0.5031, 0.0132], ["N", 0.5019, 0.8368, 0.0143], ["N", 0.5011, 0.3383, 0.0135], ["N", 0.6665, 0.6693, 0.0141], ["N", 0.8351, 0.0033, 0.0137], ["N", 0.6712, 0.1738, 0.0146], ["N", 0.8359, 0.5039, 0.0135], ["N", 0.0014, 0.8375, 0.0133], ["N", 0.0022, 0.3382, 0.0126], ["Ga", 0.1665, 0.6669, 0.0561], ["Ga", 0.333, 0.0008, 0.0562], ["Ga", 0.1669, 0.1675, 0.0557], ["Ga", 0.3334, 0.4999, 0.0556], ["Ga", 0.5003, 0.8334, 0.0563], ["Ga", 0.5003, 0.334, 0.0557], ["Ga", 0.6666, 0.6666, 0.056], ["Ga", 0.8338, 0.0006, 0.0559], ["Ga", 0.668, 0.1682, 0.0563], ["Ga", 0.834, 0.5005, 0.0556], ["Ga", 0.0002, 0.8338, 0.0556], ["Ga", 0.0007, 0.3343, 0.0552], ["N", 0.0, 0.5, 0.0698], ["N", 0.1667, 0.8333, 0.0698], ["N", 0.0, 0.0, 0.0698], ["N", 0.1667, 0.3333, 0.0698], ["N", 0.3333, 0.6667, 0.0698], ["N", 0.3333, 0.1667, 0.0698], ["N", 0.5, 0.5, 0.0698], ["N", 0.6667, 0.8333, 0.0698], ["N", 0.5, 0.0, 0.0698], ["N", 0.6667, 0.3333, 0.0698], ["N", 0.8333, 0.6667, 0.0698], ["N", 0.8333, 0.1667, 0.0698], ["Ga", 0.0, 0.5, 0.1121], ["Ga", 0.1667, 0.8333, 0.1121], ["Ga", 0.0, 0.0, 0.1121], ["Ga", 0.1667, 0.3333, 0.1121], ["Ga", 0.3333, 0.6667, 0.1121], ["Ga", 0.3333, 0.1667, 0.1121], ["Ga", 0.5, 0.5, 0.1121], ["Ga", 0.6667, 0.8333, 0.1121], ["Ga", 0.5, 0.0, 0.1121], ["Ga", 0.6667, 0.3333, 0.1121], ["Ga", 0.8333, 0.6667, 0.1121], ["Ga", 0.8333, 0.1667, 0.1121], ["N", 0.1667, 0.6667, 0.1259], ["N", 0.3333, 1.0, 0.1259], ["N", 0.1667, 0.1667, 0.1259], ["N", 0.3333, 0.5, 0.1259], ["N", 0.5, 0.8333, 0.1259], ["N", 0.5, 0.3333, 0.1259], ["N", 0.6667, 0.6667, 0.1259], ["N", 0.8333, 1.0, 0.1259], ["N", 0.6667, 0.1667, 0.1259], ["N", 0.8333, 0.5, 0.1259], ["N", 0.0, 0.8333, 0.1259], ["N", 1.0, 0.3333, 0.1259], ["Ga", 0.1667, 0.6667, 0.1681], ["Ga", 0.3333, 1.0, 0.1681], ["Ga", 0.1667, 0.1667, 0.1681], ["Ga", 0.3333, 0.5, 0.1681], ["Ga", 0.5, 0.8333, 0.1681], ["Ga", 0.5, 0.3333, 0.1681], ["Ga", 0.6667, 0.6667, 0.1681], ["Ga", 0.8333, 1.0, 0.1681], ["Ga", 0.6667, 0.1667, 0.1681], ["Ga", 0.8333, 0.5, 0.1681], ["Ga", 0.0, 0.8333, 0.1681], ["Ga", 1.0, 0.3333, 0.1681], ["N", 0.0, 0.5, 0.1819], ["N", 0.1667, 0.8333, 0.1819], ["N", 0.0, 0.0, 0.1819], ["N", 0.1667, 0.3333, 0.1819], ["N", 0.3333, 0.6667, 0.1819], ["N", 0.3333, 0.1667, 0.1819], ["N", 0.5, 0.5, 0.1819], ["N", 0.6667, 0.8333, 0.1819], ["N", 0.5, 0.0, 0.1819], ["N", 0.6667, 0.3333, 0.1819], ["N", 0.8333, 0.6667, 0.1819], ["N", 0.8333, 0.1667, 0.1819], ["Ga", 0.0, 0.5, 0.2241], ["Ga", 0.1667, 0.8333, 0.2241], ["Ga", 0.0, 0.0, 0.2241], ["Ga", 0.1667, 0.3333, 0.2241], ["Ga", 0.3333, 0.6667, 0.2241], ["Ga", 0.3333, 0.1667, 0.2241], ["Ga", 0.5, 0.5, 0.2241], ["Ga", 0.6667, 0.8333, 0.2241], ["Ga", 0.5, 0.0, 0.2241], ["Ga", 0.6667, 0.3333, 0.2241], ["Ga", 0.8333, 0.6667, 0.2241], ["Ga", 0.8333, 0.1667, 0.2241], ["N", 0.1667, 0.6667, 0.2379], ["N", 0.3333, 1.0, 0.2379], ["N", 0.1667, 0.1667, 0.2379], ["N", 0.3333, 0.5, 0.2379], ["N", 0.5, 0.8333, 0.2379], ["N", 0.5, 0.3333, 0.2379], ["N", 0.6667, 0.6667, 0.2379], ["N", 0.8333, 1.0, 0.2379], ["N", 0.6667, 0.1667, 0.2379], ["N", 0.8333, 0.5, 0.2379], ["N", 0.0, 0.8333, 0.2379], ["N", 1.0, 0.3333, 0.2379], ["H", 0.3333, 1.0, 0.26], ["H", 0.1667, 0.1667, 0.26], ["H", 0.3333, 0.5, 0.26], ["H", 0.5, 0.8333, 0.26], ["H", 0.6667, 0.6667, 0.26], ["H", 0.6667, 0.1667, 0.26], ["H", 0.8333, 0.5, 0.26], ["H", 0.0, 0.8333, 0.26], ["H", 1.0, 0.3333, 0.26], ["O", 0.5927, 0.7291, 0.8488], ["O", 0.7724, 0.9298, 0.7997], ["Hf", 0.8134, 0.3047, 0.6657], ["O", 0.9959, 0.1557, 0.9087], ["Hf", 0.8413, 0.9155, 0.7272], ["O", 0.8638, 0.0885, 0.7515], ["O", 0.3328, 0.1921, 0.9597], ["O", 0.3121, 0.0921, 0.7476], ["O", 0.6731, 0.8152, 0.6439], ["O", 0.7692, 0.0022, 0.8578], ["O", 0.0271, 0.6928, 0.9048], ["Hf", 0.5146, 0.195, 0.7273], ["O", 0.9672, 0.2011, 0.817], ["O", 0.997, 0.9994, 0.86], ["Hf", 0.174, 0.1702, 0.9328], ["Hf", 0.18, 0.3591, 0.8085], ["O", 0.0036, 0.9478, 0.7548], ["Hf", 0.5842, 0.8711, 0.8747], ["O", 0.5134, 0.4471, 0.6463], ["Hf", 0.9067, 0.7454, 0.7776], ["O", 0.209, 0.296, 0.7183], ["O", 0.5135, 0.0103, 0.9636], ["Ba", 0.0348, 0.5961, 0.8489], ["O", 0.158, 0.7617, 0.6911], ["O", 0.2868, 0.7915, 0.7555], ["O", 0.2985, 0.154, 0.6419], ["Hf", 0.1841, 0.1737, 0.6785], ["O", 0.4976, 0.3631, 0.7426], ["O", 0.6705, 0.8417, 0.9595], ["Hf", 0.0026, 0.8499, 0.8901], ["O", 0.9257, 0.331, 0.8684], ["Ba", 0.6383, 0.5807, 0.6922], ["Hf", 0.3647, 0.0188, 0.8829], ["Hf", 0.8117, 0.9707, 0.6665], ["O", 0.195, 0.1496, 0.798], ["O", 0.4987, 0.1914, 0.9055], ["Hf", 0.5096, 0.3249, 0.935], ["O", 0.9767, 0.6226, 0.7956], ["Hf", 0.6807, 0.6686, 0.9336], ["Hf", 0.1777, 0.0679, 0.8374], ["O", 0.3413, 0.6787, 0.9599], ["Hf", 0.3236, 0.5123, 0.9319], ["O", 0.4058, 0.9889, 0.7055], ["O", 0.1072, 0.268, 0.7689], ["Ba", 0.8502, 0.3501, 0.9226], ["O", 0.1882, 0.3468, 0.9582], ["O", 0.1801, 0.538, 0.8045], ["Hf", 0.2133, 0.8943, 0.7292], ["Hf", 0.495, 0.259, 0.6573], ["Ba", 0.6829, 0.1162, 0.8023], ["O", 0.5022, 0.5141, 0.9584], ["O", 0.8624, 0.8203, 0.6913], ["Hf", 0.9664, 0.1823, 0.8632], ["O", 0.1891, 0.5428, 0.9116], ["O", 0.1657, 0.3106, 0.6505], ["O", 0.3881, 0.2478, 0.6921], ["Hf", 0.8413, 0.0168, 0.9359], ["O", 0.1736, 0.897, 0.8593], ["O", 0.8099, 0.6704, 0.9612], ["Hf", 0.1199, 0.6188, 0.7682], ["O", 0.3662, 0.4194, 0.7901], ["O", 0.6892, 0.3388, 0.6384], ["O", 0.1821, 0.8351, 0.9613], ["O", 0.0197, 0.5301, 0.9595], ["Hf", 0.3034, 0.2684, 0.7566], ["O", 0.3545, 0.8555, 0.9111], ["Hf", 0.4964, 0.8646, 0.9398], ["O", 0.1483, 0.9871, 0.6961], ["O", 0.9769, 0.1011, 0.6983], ["O", 0.3496, 0.7283, 0.648], ["O", 0.1854, 0.2762, 0.8488], ["Ba", 0.1813, 0.5242, 0.6829], ["O", 0.8353, 0.8443, 0.9126], ["O", 0.9786, 0.4612, 0.6462], ["O", 0.3728, 0.1583, 0.8517], ["Ba", 0.4919, 0.4325, 0.862], ["O", 0.8679, 0.7193, 0.8609], ["Hf", 0.011, 0.2615, 0.7296], ["O", 0.8711, 0.669, 0.6455], ["O", 0.1851, 0.8668, 0.6409], ["O", 0.7474, 0.7291, 0.7473], ["O", 0.4829, 0.9587, 0.8588], ["O", 0.0005, 0.9875, 0.6469], ["Hf", 0.0222, 0.8207, 0.6687], ["O", 0.9931, 0.9005, 0.8096], ["O", 0.3352, 0.3482, 0.9125], ["O", 0.5064, 0.6919, 0.9121], ["Hf", 0.3427, 0.8873, 0.6664], ["O", 0.8092, 0.1383, 0.6456], ["O", 0.6556, 0.3361, 0.9604], ["Hf", 0.9719, 0.0605, 0.7863], ["O", 0.0302, 0.7255, 0.7452], ["O", 0.6213, 0.1764, 0.7572], ["Ba", 0.542, 0.6788, 0.782], ["O", 0.0102, 0.0335, 0.9595], ["O", 0.186, 0.0291, 0.907], ["Hf", 0.1544, 0.6892, 0.9344], ["O", 0.0905, 0.4715, 0.7411], ["O", 0.6355, 0.4984, 0.9103], ["O", 0.6641, 0.9827, 0.9125], ["O", 0.4866, 0.0545, 0.6436], ["O", 0.7418, 0.669, 0.8059], ["O", 0.8351, 0.1605, 0.96], ["Hf", 0.8021, 0.825, 0.8359], ["O", 0.6441, 0.2866, 0.6912], ["O", 0.6954, 0.9184, 0.7016], ["O", 0.9241, 0.3232, 0.6998]]}, "structure_after_r2scan": {"lattice_angstrom": [[9.567, 5.524, 0.0], [-9.567, 5.524, 0.0], [0.0, 0.0, 46.35]], "sites_fractional": [["Ga", 0.9952, 0.4937, 0.6069], ["Ga", 0.1653, 0.8317, 0.6017], ["Ga", 0.9994, 0.9958, 0.6057], ["Ga", 0.1649, 0.3278, 0.6105], ["Ga", 0.3361, 0.6733, 0.6085], ["Ga", 0.3203, 0.1569, 0.6024], ["Ga", 0.5013, 0.4914, 0.6088], ["Ga", 0.6624, 0.8246, 0.6047], ["Ga", 0.4998, 0.0069, 0.6048], ["Ga", 0.6705, 0.3339, 0.5997], ["Ga", 0.8334, 0.6617, 0.6065], ["Ga", 0.8311, 0.16, 0.6043], ["N", 0.1646, 0.6607, 0.5927], ["N", 0.332, 0.9978, 0.5893], ["N", 0.1588, 0.1653, 0.5911], ["N", 0.3341, 0.5005, 0.596], ["N", 0.4994, 0.8364, 0.5924], ["N", 0.4946, 0.3253, 0.5909], ["N", 0.664, 0.6573, 0.5922], ["N", 0.8319, 0.9943, 0.5917], ["N", 0.6685, 0.1633, 0.5899], ["N", 0.8379, 0.5017, 0.5901], ["N", 0.997, 0.8308, 0.5909], ["N", 0.0005, 0.3287, 0.593], ["Ga", 0.1664, 0.6647, 0.55], ["Ga", 0.3338, 0.0002, 0.5481], ["Ga", 0.1646, 0.1671, 0.5494], ["Ga", 0.3333, 0.4998, 0.5516], ["Ga", 0.4994, 0.8336, 0.5499], ["Ga", 0.4986, 0.333, 0.549], ["Ga", 0.6663, 0.6644, 0.55], ["Ga", 0.8335, 0.9993, 0.5495], ["Ga", 0.6668, 0.1651, 0.5484], ["Ga", 0.8357, 0.5021, 0.5487], ["Ga", 0.9987, 0.8331, 0.5491], ["Ga", 0.001, 0.333, 0.5504], ["N", 0.0, 0.5, 0.5355], ["N", 0.1667, 0.8333, 0.5355], ["N", 0.0, 0.0, 0.5355], ["N", 0.1667, 0.3333, 0.5355], ["N", 0.3333, 0.6667, 0.5355], ["N", 0.3333, 0.1667, 0.5355], ["N", 0.5, 0.5, 0.5355], ["N", 0.6667, 0.8333, 0.5355], ["N", 0.5, 0.0, 0.5355], ["N", 0.6667, 0.3333, 0.5355], ["N", 0.8333, 0.6667, 0.5355], ["N", 0.8333, 0.1667, 0.5355], ["Ga", 0.0, 0.5, 0.4933], ["Ga", 0.1667, 0.8333, 0.4933], ["Ga", 0.0, 0.0, 0.4933], ["Ga", 0.1667, 0.3333, 0.4933], ["Ga", 0.3333, 0.6667, 0.4933], ["Ga", 0.3333, 0.1667, 0.4933], ["Ga", 0.5, 0.5, 0.4933], ["Ga", 0.6667, 0.8333, 0.4933], ["Ga", 0.5, 0.0, 0.4933], ["Ga", 0.6667, 0.3333, 0.4933], ["Ga", 0.8333, 0.6667, 0.4933], ["Ga", 0.8333, 0.1667, 0.4933], ["N", 0.1667, 0.6667, 0.4795], ["N", 0.3333, 1.0, 0.4795], ["N", 0.1667, 0.1667, 0.4795], ["N", 0.3333, 0.5, 0.4795], ["N", 0.5, 0.8333, 0.4795], ["N", 0.5, 0.3333, 0.4795], ["N", 0.6667, 0.6667, 0.4795], ["N", 0.8333, 1.0, 0.4795], ["N", 0.6667, 0.1667, 0.4795], ["N", 0.8333, 0.5, 0.4795], ["N", 0.0, 0.8333, 0.4795], ["N", 1.0, 0.3333, 0.4795], ["Ga", 0.1667, 0.6667, 0.4372], ["Ga", 0.3333, 1.0, 0.4372], ["Ga", 0.1667, 0.1667, 0.4372], ["Ga", 0.3333, 0.5, 0.4372], ["Ga", 0.5, 0.8333, 0.4372], ["Ga", 0.5, 0.3333, 0.4372], ["Ga", 0.6667, 0.6667, 0.4372], ["Ga", 0.8333, 1.0, 0.4372], ["Ga", 0.6667, 0.1667, 0.4372], ["Ga", 0.8333, 0.5, 0.4372], ["Ga", 0.0, 0.8333, 0.4372], ["Ga", 1.0, 0.3333, 0.4372], ["N", 0.0, 0.5, 0.4234], ["N", 0.1667, 0.8333, 0.4234], ["N", 0.0, 0.0, 0.4234], ["N", 0.1667, 0.3333, 0.4234], ["N", 0.3333, 0.6667, 0.4234], ["N", 0.3333, 0.1667, 0.4234], ["N", 0.5, 0.5, 0.4234], ["N", 0.6667, 0.8333, 0.4234], ["N", 0.5, 0.0, 0.4234], ["N", 0.6667, 0.3333, 0.4234], ["N", 0.8333, 0.6667, 0.4234], ["N", 0.8333, 0.1667, 0.4234], ["Ga", 0.0, 0.5, 0.3812], ["Ga", 0.1667, 0.8333, 0.3812], ["Ga", 0.0, 0.0, 0.3812], ["Ga", 0.1667, 0.3333, 0.3812], ["Ga", 0.3333, 0.6667, 0.3812], ["Ga", 0.3333, 0.1667, 0.3812], ["Ga", 0.5, 0.5, 0.3812], ["Ga", 0.6667, 0.8333, 0.3812], ["Ga", 0.5, 0.0, 0.3812], ["Ga", 0.6667, 0.3333, 0.3812], ["Ga", 0.8333, 0.6667, 0.3812], ["Ga", 0.8333, 0.1667, 0.3812], ["N", 0.1667, 0.6667, 0.3674], ["N", 0.3333, 1.0, 0.3674], ["N", 0.1667, 0.1667, 0.3674], ["N", 0.3333, 0.5, 0.3674], ["N", 0.5, 0.8333, 0.3674], ["N", 0.5, 0.3333, 0.3674], ["N", 0.6667, 0.6667, 0.3674], ["N", 0.8333, 1.0, 0.3674], ["N", 0.6667, 0.1667, 0.3674], ["N", 0.8333, 0.5, 0.3674], ["N", 0.0, 0.8333, 0.3674], ["N", 1.0, 0.3333, 0.3674], ["H", 0.3333, 1.0, 0.3454], ["H", 0.1667, 0.1667, 0.3454], ["H", 0.3333, 0.5, 0.3454], ["H", 0.5, 0.8333, 0.3454], ["H", 0.6667, 0.6667, 0.3454], ["H", 0.6667, 0.1667, 0.3454], ["H", 0.8333, 0.5, 0.3454], ["H", 0.0, 0.8333, 0.3454], ["H", 1.0, 0.3333, 0.3454], ["Ga", 0.0035, 0.5061, 0.9989], ["Ga", 0.1698, 0.8375, 0.9997], ["Ga", 0.0027, 0.0036, 0.0001], ["Ga", 0.1675, 0.3362, 0.9984], ["Ga", 0.3334, 0.67, 0.0014], ["Ga", 0.3344, 0.1703, 1.0], ["Ga", 0.5015, 0.5039, 0.9995], ["Ga", 0.6685, 0.8352, 0.0011], ["Ga", 0.5025, 0.0073, 0.0023], ["Ga", 0.6689, 0.3369, 0.9998], ["Ga", 0.8345, 0.6686, 0.9997], ["Ga", 0.8338, 0.1694, 0.9997], ["N", 0.1687, 0.6701, 0.0144], ["N", 0.3341, 0.0055, 0.0143], ["N", 0.168, 0.1708, 0.0135], ["N", 0.3341, 0.5023, 0.0132], ["N", 0.5017, 0.836, 0.0142], ["N", 0.5011, 0.3374, 0.0134], ["N", 0.6665, 0.6684, 0.0141], ["N", 0.8351, 0.0023, 0.0137], ["N", 0.6711, 0.1729, 0.0145], ["N", 0.8359, 0.5029, 0.0135], ["N", 0.0014, 0.8367, 0.0132], ["N", 0.0022, 0.337, 0.0127], ["Ga", 0.1665, 0.6669, 0.0561], ["Ga", 0.3328, 0.0007, 0.0561], ["Ga", 0.1669, 0.1675, 0.0557], ["Ga", 0.3333, 0.4998, 0.0556], ["Ga", 0.5002, 0.8333, 0.0563], ["Ga", 0.5003, 0.3339, 0.0557], ["Ga", 0.6665, 0.6665, 0.056], ["Ga", 0.8338, 0.0005, 0.0559], ["Ga", 0.6679, 0.1681, 0.0562], ["Ga", 0.8339, 0.5003, 0.0555], ["Ga", 0.0001, 0.8337, 0.0556], ["Ga", 0.0006, 0.3342, 0.0552], ["N", 0.0, 0.5, 0.0698], ["N", 0.1667, 0.8333, 0.0698], ["N", 0.0, 0.0, 0.0698], ["N", 0.1667, 0.3333, 0.0698], ["N", 0.3333, 0.6667, 0.0698], ["N", 0.3333, 0.1667, 0.0698], ["N", 0.5, 0.5, 0.0698], ["N", 0.6667, 0.8333, 0.0698], ["N", 0.5, 0.0, 0.0698], ["N", 0.6667, 0.3333, 0.0698], ["N", 0.8333, 0.6667, 0.0698], ["N", 0.8333, 0.1667, 0.0698], ["Ga", 0.0, 0.5, 0.1121], ["Ga", 0.1667, 0.8333, 0.1121], ["Ga", 0.0, 0.0, 0.1121], ["Ga", 0.1667, 0.3333, 0.1121], ["Ga", 0.3333, 0.6667, 0.1121], ["Ga", 0.3333, 0.1667, 0.1121], ["Ga", 0.5, 0.5, 0.1121], ["Ga", 0.6667, 0.8333, 0.1121], ["Ga", 0.5, 0.0, 0.1121], ["Ga", 0.6667, 0.3333, 0.1121], ["Ga", 0.8333, 0.6667, 0.1121], ["Ga", 0.8333, 0.1667, 0.1121], ["N", 0.1667, 0.6667, 0.1259], ["N", 0.3333, 1.0, 0.1259], ["N", 0.1667, 0.1667, 0.1259], ["N", 0.3333, 0.5, 0.1259], ["N", 0.5, 0.8333, 0.1259], ["N", 0.5, 0.3333, 0.1259], ["N", 0.6667, 0.6667, 0.1259], ["N", 0.8333, 1.0, 0.1259], ["N", 0.6667, 0.1667, 0.1259], ["N", 0.8333, 0.5, 0.1259], ["N", 0.0, 0.8333, 0.1259], ["N", 1.0, 0.3333, 0.1259], ["Ga", 0.1667, 0.6667, 0.1681], ["Ga", 0.3333, 1.0, 0.1681], ["Ga", 0.1667, 0.1667, 0.1681], ["Ga", 0.3333, 0.5, 0.1681], ["Ga", 0.5, 0.8333, 0.1681], ["Ga", 0.5, 0.3333, 0.1681], ["Ga", 0.6667, 0.6667, 0.1681], ["Ga", 0.8333, 1.0, 0.1681], ["Ga", 0.6667, 0.1667, 0.1681], ["Ga", 0.8333, 0.5, 0.1681], ["Ga", 0.0, 0.8333, 0.1681], ["Ga", 1.0, 0.3333, 0.1681], ["N", 0.0, 0.5, 0.1819], ["N", 0.1667, 0.8333, 0.1819], ["N", 0.0, 0.0, 0.1819], ["N", 0.1667, 0.3333, 0.1819], ["N", 0.3333, 0.6667, 0.1819], ["N", 0.3333, 0.1667, 0.1819], ["N", 0.5, 0.5, 0.1819], ["N", 0.6667, 0.8333, 0.1819], ["N", 0.5, 0.0, 0.1819], ["N", 0.6667, 0.3333, 0.1819], ["N", 0.8333, 0.6667, 0.1819], ["N", 0.8333, 0.1667, 0.1819], ["Ga", 0.0, 0.5, 0.2241], ["Ga", 0.1667, 0.8333, 0.2241], ["Ga", 0.0, 0.0, 0.2241], ["Ga", 0.1667, 0.3333, 0.2241], ["Ga", 0.3333, 0.6667, 0.2241], ["Ga", 0.3333, 0.1667, 0.2241], ["Ga", 0.5, 0.5, 0.2241], ["Ga", 0.6667, 0.8333, 0.2241], ["Ga", 0.5, 0.0, 0.2241], ["Ga", 0.6667, 0.3333, 0.2241], ["Ga", 0.8333, 0.6667, 0.2241], ["Ga", 0.8333, 0.1667, 0.2241], ["N", 0.1667, 0.6667, 0.2379], ["N", 0.3333, 1.0, 0.2379], ["N", 0.1667, 0.1667, 0.2379], ["N", 0.3333, 0.5, 0.2379], ["N", 0.5, 0.8333, 0.2379], ["N", 0.5, 0.3333, 0.2379], ["N", 0.6667, 0.6667, 0.2379], ["N", 0.8333, 1.0, 0.2379], ["N", 0.6667, 0.1667, 0.2379], ["N", 0.8333, 0.5, 0.2379], ["N", 0.0, 0.8333, 0.2379], ["N", 1.0, 0.3333, 0.2379], ["H", 0.3333, 1.0, 0.26], ["H", 0.1667, 0.1667, 0.26], ["H", 0.3333, 0.5, 0.26], ["H", 0.5, 0.8333, 0.26], ["H", 0.6667, 0.6667, 0.26], ["H", 0.6667, 0.1667, 0.26], ["H", 0.8333, 0.5, 0.26], ["H", 0.0, 0.8333, 0.26], ["H", 1.0, 0.3333, 0.26], ["O", 0.5858, 0.7198, 0.8487], ["O", 0.7664, 0.922, 0.8001], ["Hf", 0.8092, 0.3003, 0.666], ["O", 0.9937, 0.1502, 0.9087], ["Hf", 0.8322, 0.9067, 0.7273], ["O", 0.8583, 0.0808, 0.7518], ["O", 0.3315, 0.1892, 0.9596], ["O", 0.3039, 0.0854, 0.7478], ["O", 0.6685, 0.8159, 0.6435], ["O", 0.7654, 0.9904, 0.8583], ["O", 0.0251, 0.6867, 0.9049], ["Hf", 0.5074, 0.1842, 0.7279], ["O", 0.9611, 0.1907, 0.8173], ["O", 0.994, 0.9916, 0.8602], ["Hf", 0.1724, 0.1662, 0.9326], ["Hf", 0.1725, 0.3512, 0.8085], ["O", 0.9955, 0.9368, 0.7546], ["Hf", 0.5791, 0.8612, 0.8752], ["O", 0.5139, 0.4458, 0.6469], ["Hf", 0.8975, 0.7353, 0.7779], ["O", 0.2053, 0.2934, 0.7184], ["O", 0.5115, 0.0068, 0.9636], ["Ba", 0.0303, 0.5893, 0.8495], ["O", 0.1494, 0.7567, 0.6912], ["O", 0.2763, 0.785, 0.7558], ["O", 0.2958, 0.152, 0.6421], ["Hf", 0.1807, 0.1715, 0.679], ["O", 0.4941, 0.356, 0.7433], ["O", 0.6691, 0.8374, 0.9598], ["Hf", 0.0008, 0.8437, 0.8903], ["O", 0.9168, 0.3189, 0.8683], ["Ba", 0.6418, 0.5577, 0.6962], ["Hf", 0.3622, 0.0126, 0.8829], ["Hf", 0.8064, 0.9659, 0.6667], ["O", 0.1894, 0.1413, 0.7979], ["O", 0.4964, 0.1862, 0.9053], ["Hf", 0.5082, 0.32, 0.9347], ["O", 0.9686, 0.615, 0.7962], ["Hf", 0.6793, 0.6635, 0.9337], ["Hf", 0.1744, 0.0611, 0.8374], ["O", 0.3411, 0.6753, 0.9599], ["Hf", 0.3229, 0.5086, 0.9318], ["O", 0.3965, 0.9813, 0.706], ["O", 0.1019, 0.26, 0.769], ["Ba", 0.8498, 0.3445, 0.9228], ["O", 0.188, 0.3444, 0.9582], ["O", 0.1707, 0.5288, 0.8046], ["Hf", 0.2022, 0.8867, 0.7296], ["Hf", 0.491, 0.2555, 0.6576], ["Ba", 0.6785, 0.1062, 0.8036], ["O", 0.5009, 0.5114, 0.9584], ["O", 0.8551, 0.8132, 0.6916], ["Hf", 0.9621, 0.1732, 0.8633], ["O", 0.1889, 0.5387, 0.9111], ["O", 0.1623, 0.3082, 0.6506], ["O", 0.3845, 0.244, 0.6926], ["Hf", 0.8396, 0.0119, 0.936], ["O", 0.1713, 0.8903, 0.8595], ["O", 0.8082, 0.6649, 0.9612], ["Hf", 0.1102, 0.6111, 0.7683], ["O", 0.3593, 0.4127, 0.7905], ["O", 0.6846, 0.3326, 0.6387], ["O", 0.1791, 0.8307, 0.9612], ["O", 0.0206, 0.5253, 0.9595], ["Hf", 0.299, 0.2631, 0.7569], ["O", 0.3519, 0.8509, 0.9114], ["Hf", 0.4959, 0.8618, 0.9399], ["O", 0.143, 0.9837, 0.6958], ["O", 0.9731, 0.0963, 0.6986], ["O", 0.3424, 0.7243, 0.6481], ["O", 0.1802, 0.2678, 0.8488], ["Ba", 0.1739, 0.5202, 0.6837], ["O", 0.8357, 0.8396, 0.9132], ["O", 0.9739, 0.4565, 0.6464], ["O", 0.369, 0.1516, 0.8516], ["Ba", 0.4852, 0.4256, 0.862], ["O", 0.8641, 0.7121, 0.8613], ["Hf", 0.0049, 0.2539, 0.7297], ["O", 0.8681, 0.666, 0.6452], ["O", 0.1807, 0.8646, 0.6409], ["O", 0.7366, 0.7201, 0.7475], ["O", 0.4807, 0.9517, 0.8589], ["O", 0.9954, 0.9838, 0.6467], ["Hf", 0.0161, 0.8174, 0.6685], ["O", 0.9865, 0.8919, 0.8096], ["O", 0.3332, 0.3438, 0.9124], ["O", 0.5057, 0.6882, 0.9119], ["Hf", 0.3356, 0.8827, 0.6667], ["O", 0.8067, 0.1355, 0.6458], ["O", 0.6542, 0.333, 0.9603], ["Hf", 0.9659, 0.0518, 0.7863], ["O", 0.0187, 0.7133, 0.745], ["O", 0.6118, 0.1654, 0.758], ["Ba", 0.5346, 0.6729, 0.7835], ["O", 0.0096, 0.0308, 0.9596], ["O", 0.1839, 0.0242, 0.907], ["Hf", 0.1541, 0.6851, 0.9343], ["O", 0.0841, 0.4638, 0.7416], ["O", 0.6335, 0.4938, 0.9102], ["O", 0.6628, 0.9773, 0.9126], ["O", 0.4809, 0.0494, 0.644], ["O", 0.7343, 0.6604, 0.8063], ["O", 0.8333, 0.1557, 0.9601], ["Hf", 0.7981, 0.8174, 0.8365], ["O", 0.6403, 0.2837, 0.6919], ["O", 0.6912, 0.9175, 0.7017], ["O", 0.9193, 0.3175, 0.6999]]}, "definitions": "The barrier for holes is the channel's valence edge less the insulator's, and that for electrons is the insulator's conduction edge less the channel's. By our own rule, the glass's valence edge passes over one filled level for every 20 anions, which in oxides usually puts it 0.2 to 0.7 eV under the highest, and with nitrogen can put it further. Its conduction edge passes over up to as many empty levels that are spread over fewer than ten atoms.", "run_times": ["r²SCAN and HSE06 on the channel's crystal (4 atoms): 11 s on 16 vCPUs (Intel Xeon).", "melt, quench and vibrations of the glass with PET-MAD, 6 runs (98 atoms): 853 to 956 s each on 4 vCPUs (Intel Xeon).", "r²SCAN relaxation of the glass in the DFT code, 6 runs (98 atoms): 169 to 1,075 s each on 16 vCPUs (AMD EPYC, Intel Xeon).", "levels of the glass in the DFT code, once with HSE06 and twice with dielectric-dependent PBE0, 6 runs (98 atoms): 490 to 875 s each on 16 vCPUs (AMD EPYC, Intel Xeon).", "melt and quench of the insulator on the channel with PET-MAD, 10 runs (275 atoms): 776 to 3,564 s each on 16 vCPUs (AMD EPYC, Intel Xeon).", "r²SCAN relaxation of the stack in the DFT code, 10 runs (365 atoms): 426 to 1,045 s each on 16 vCPUs (AMD EPYC, Intel Xeon)."]}